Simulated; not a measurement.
{"film": "amorphous In–Ga–Zn oxide (In:Ga:Zn = 10:1:1)", "defect": "one added H", "method": "Plane-wave PAW DFT in VASP 6.6.1, with the potentials In_d, Ga_d_GW, Zn, O and H, at 450 eV, in a periodic amorphous cell of about 72 metal atoms, made self-consistent at the one k-point (¼, ¼, ¼). Each run begins with a rough one in PBEsol, which in a charged cell gives a BRMIX warning, as it starts from neutral atoms. Every run is a single point at a structure that r²SCAN relaxed in our DFT code, in a cell that a learned potential had quenched. A defect's structure is a minimum from a search about one site. It needn't be the lowest there, nor its charge the stable one. The cell has one defect for about 100 O, and a uniform background cancels any charge. Its O are matched to the perfect film's by the least movement, which also names any vacant site, and a distance from the defect is from the nearest of that site and its H. r²SCAN and LAK are meta-GGAs, and HSE06 is a screened hybrid. A quadrupole coupling, as NMR sees it, is C_Q = eQV_zz/h, where V_zz is the largest principal value in size of the electric field gradient at the nucleus, with the atoms at rest and no spin. η is that tensor's asymmetry, from 0 to 1, and near 1 the sign of C_Q means little. Q is 2.85783 for ²H, −25.58 for ¹⁷O, 772 for ¹¹⁵In, 107 for ⁷¹Ga and 122 for ⁶⁷Zn, in mb (Pyykkö, Mol. Phys. 116, 1328, 2018), the last good to 8%. The cores are frozen, so their polarisation is left out. The atoms described are any H, any hydroxyl's O, the nearest metal to any H on metal and, where electrons are trapped, the nearby metal or pair of metals whose spheres gain most s electrons in r²SCAN. Beside an H, those must also match the metals that hold the electrons in our DFT code. If that leaves no O or no metal, the most changed one is added, which is that within 4 Å whose 1s level the defect moves most, up or down. In, Ga and Zn count as bonded to O within 2.65, 2.35 and 2.5 Å, and to H within 2.45, 2.2 and 2.25, and H to O within 1.3.", "film's_making": "The film is modelled by 7 cubic, periodic and stoichiometric cells of 177 atoms, with no surface and no hydrogen of their own. A learned potential cooled each from a melt, at 30 K/ps from 1,900 to 700 K, at no pressure. Most compositions were cooled more slowly, but those like this one then tend to crystallise. 1 more of this film's cells was dropped for beginning to crystallise. r²SCAN relaxed the cells to zero pressure, though a cube keeps a shear stress of about 1 GPa, and aged them: it put a vacancy (neutral, and +2) or a proton at each O, or a hydride beside each metal atom, relaxed, undid that and relaxed again, and kept any form that was over 0.04 eV lower with no O–O or metal–metal bond. A wider search can still find lower ones. A sputtered or ALD film isn't made so, and its structure may differ.", "known_errors": "Against PySCF's r²SCAN with all electrons in 11 small molecules, the gradients at In, Ga and Zn were on average 10 to 12% too small with the usual potentials, and 2 to 4% with semicore ones, which free the next s and p shells. With either they were about 4% too small at O, and 3% too large at H. In four cells of amorphous InGaZnO₄, semicore potentials raised In's by 10%, Ga's by 9% and Zn's by 4%. No value here is corrected for that. In five defects' cells with the usual potentials, a cutoff of 600 eV or four k-points moved an element's in r²SCAN by under 1% on average. No larger cell was tried, and no second code has repeated a film.", "lab_check": "Against seven measured couplings of Zn, Ga and O in crystalline oxides and hydroxides, r²SCAN's median miss was 20%, which misses our bar of 15%, LAK's 20% and HSE06's 18%. r²SCAN's were 20 to 26% too small at three Ga, 43% at the one Zn, and up to 17% too large at three O. With semicore potentials, which we tried afterwards, its median miss was 18%. We found none at In or H, or in a film.", "series": "Quadrupole couplings: added H atoms in amorphous In–Ga–Zn oxide (In:Ga:Zn = 10:1:1)", "cell": {"name": "cell 1, site 137", "atoms_with_no_defect": "In60 Ga6 Zn6 O105", "side_Å": 13.34, "film's_density_g/cm³": 6.57}, "charge": "−1", "hydrogen_is": "a hydroxyl", "atoms_within_4_Å_of_the_defect_or_described_below,_by_their_numbers_in_this_cell,_xyz_in_Å": "H 177: 0.00 0.00 0.00; O 172: 0.84 0.26 0.42; Zn 70: 0.67 -0.16 2.42; O 80: 0.67 -1.75 -1.78; In 21: 2.30 -0.95 -0.76; In 55: 1.31 2.25 -0.63; O 75: -2.10 0.74 -1.74; O 170: 1.76 0.81 -2.16; O 137: -0.58 2.91 -0.20; O 76: -0.84 -1.45 2.59; O 83: -2.13 -2.34 -0.40; O 89: -0.40 1.34 3.04; In 34: 0.42 -0.40 -3.37; O 129: -2.51 1.85 1.45; In 37: -2.57 2.37 -0.62; In 30: -0.55 -3.42 -1.32; In 47: -3.56 -0.65 -0.99; O 163: 2.45 0.40 2.89; In 49: -2.24 0.27 3.08; O 142: 2.96 -2.47 0.54; In 28: -0.83 3.32 1.89; O 78: 3.95 0.12 0.02; In 44: -2.60 -2.55 1.60", "about_this_form": ["In r²SCAN this form's highest filled level lies over the conduction edge or within 0.3 eV of it, so in a larger cell the band may take its electrons.", "Its H is bonded as at charge +1, and metals nearby trap the two further electrons. Except in Ga-rich films with no In, such forms nearly always lie over their site's form at +1 in HSE06, even with the Fermi level at the conduction edge.", "The film doesn't go back once this defect is undone, so its changes include a lasting rearrangement."], "nuclei": [{"nucleus": "²H of atom 177", "is": "a hydroxyl's H", "neighbours_(and_how_many_O_each_metal_has)": "nearest O at 0.972 and 2.59 Å; its O has Zn at 2.06 Å (4 O), In at 2.24 Å (6 O), In at 2.30 Å (6 O)", "C_Q_MHz": {"r²SCAN": 0.286, "LAK": 0.286, "HSE06": 0.287}, "η": {"r²SCAN": 0.02, "LAK": 0.02, "HSE06": 0.03}}, {"nucleus": "¹⁷O of atom 172", "is": "a hydroxyl's O", "neighbours_(and_how_many_O_each_metal_has)": "Zn at 2.06 Å (4 O), In at 2.24 Å (6 O), In at 2.30 Å (6 O); H at 0.972 Å", "from_the_defect_Å": 0.97, "in_the_perfect_film": "Zn at 1.96 Å (4 O), In at 2.16 Å (5 O), In at 2.17 Å (5 O), In at 2.18 Å (6 O)", "moved_from_there_Å": 0.14, "in_the_perfect_film_in_r²SCAN": {"C_Q_MHz": 1.27, "η": 0.88}, "C_Q_MHz": {"r²SCAN": -6.34, "LAK": -6.66, "HSE06": -6.26}, "η": {"r²SCAN": 0.29, "LAK": 0.26, "HSE06": 0.29}}, {"nucleus": "¹¹⁵In of atom 47", "is": "a metal with a share of the trapped electrons", "neighbours": "O at 2.15, 2.23 and 2.29 Å; nearest metal Zn at 2.72 Å", "from_the_defect_Å": 3.75, "in_the_perfect_film": "O at 2.08, 2.13, 2.17, 2.18 and 2.19 Å; nearest metal Zn at 3.11 Å", "moved_from_there_Å": 2.61, "s_electrons_gained_in_r²SCAN": 0.27, "in_the_perfect_film_in_r²SCAN": {"C_Q_MHz": 176, "η": 0.14}, "C_Q_MHz": {"r²SCAN": -282, "LAK": -289, "HSE06": -303}, "η": {"r²SCAN": 0.43, "LAK": 0.4, "HSE06": 0.41}}], "other_atoms_within_4_Å": {"columns": "the atom (and its neighbours), its distance from the defect in Å, C_Q in MHz in the perfect film in r²SCAN, the same here in r²SCAN, LAK and HSE06, and η here in r²SCAN", "rows": ["Zn 70 (4 O) 2.52 28.6 -18.3 -18.5 -19.5 0.91", "O 80 (In3, was In4) 2.59 -1.45 3.88 3.58 4.08 0.35", "In 21 (6 O) 2.60 -121 -148 -147 -157 0.87", "In 55 (6 O, was 5 O) 2.68 258 -296 -295 -311 0.40", "O 75 (In3) 2.83 5.65 3.02 2.78 3.13 0.59", "O 170 (In4) 2.90 1.83 1.60 1.37 1.79 0.13", "O 137 (In4) 2.97 -1.93 -2.39 -2.20 -2.55 0.30", "O 76 (In3Zn) 3.09 1.99 -2.97 -2.86 -2.99 0.75", "O 83 (In3) 3.19 3.49 4.80 4.39 5.00 0.23", "O 89 (In2Zn2) 3.34 1.97 2.08 1.93 2.19 0.09", "In 34 (5 O) 3.42 -197 260 257 274 0.96", "O 129 (In4) 3.44 1.24 -1.29 -1.18 -1.44 0.60", "In 37 (5 O) 3.55 -204 -143 -141 -156 0.79", "In 30 (6 O) 3.70 -34 41 41 44 0.74", "O 163 (In2GaZn) 3.81 2.37 2.65 2.55 2.73 0.41", "In 49 (6 O) 3.82 195 205 202 217 0.40", "O 142 (In3) 3.89 5.54 5.46 5.06 5.77 0.43", "In 28 (6 O) 3.91 -244 -240 -238 -252 0.79", "O 78 (In2Ga) 3.95 4.94 5.44 5.13 5.65 0.24", "In 44 (6 O) 3.98 -198 -252 -250 -268 0.46"]}, "run_times": ["r²SCAN ground state, with core levels and field gradients, in VASP, 2 runs (177 to 178 atoms): 693 to 1,018 s each on 16 vCPUs (AMD EPYC, Intel Xeon).", "LAK ground state, with core levels and field gradients, in VASP (178 atoms): 855 s on 16 vCPUs (Intel Xeon).", "HSE06 ground state, with core levels and field gradients, in VASP (178 atoms): 2,748 s on 16 vCPUs (AMD EPYC)."]}